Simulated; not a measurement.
{"formula": "AgAlTeS", "space_group": "I2_12_12_1", "property": "effective masses", "method": {"name": "r²SCAN+rVV10 without spin–orbit coupling or phonons, as the bare bands' conductivity masses, averaged over each edge's carriers at 300 K", "program": "The DFT code and BoltzTraP2 26.3.1", "known_error": "In our tests against HSE06 with spin–orbit coupling, r²SCAN's mean masses were 8% off for the electrons of 12 semiconductors and 13% off for the holes of nine, which were mostly too light."}, "notes": ["A carrier's mass is the harmonic mean over directions.", "The distance to the next band is the least at one k-point, among the states within 0.1 eV of the edge.", "Spin–orbit coupling on its heavy atoms can change the masses markedly.", "Coordinates of k are in the reciprocal axes of the conventional cell.", "The remaining notes are on the crystal's structure and ground state.", "r²SCAN+rVV10 puts Cu's and Ag's filled d levels too high, so such a compound's gap is typically 0.6 to 1.1 eV too narrow, and can close."], "structure": {"cell": {"a": 5.844, "b": 6.264, "c": 11.018}, "sites": [["Ag", "4c", 0, 0.25, 0.0933], ["Al", "4c", 0, 0.25, 0.6125], ["Te", "4a", 0.2596, 0, 0.25], ["S", "4b", 0.25, 0.5547, 0]], "relaxed_in": "r²SCAN+rVV10", "starting_structure": "a calculated one from the Open Quantum Materials Database"}, "values": {"electron_mass_mₑ": 0.24, "electron_masses_by_direction_mₑ": {"along c": 0.21, "along b": 0.24, "along a": 0.26}, "electron_density_of_states_mass_mₑ": 0.23, "effective_density_of_conduction_states_at_300_K_per_cm3": 2.8e+18, "conduction_bottom_at": "Γ", "distance_to_the_next_conduction_band_eV": 1.39, "hole_mass_mₑ": 0.62, "hole_masses_by_direction_mₑ": {"along a": 0.45, "along c": 0.48, "along b": 2.0}, "hole_density_of_states_mass_mₑ": 0.67, "effective_density_of_valence_states_at_300_K_per_cm3": 1.4e+19, "valence_top_at": "zone-boundary point k = (0, 0, 1)", "distance_to_the_next_valence_band_eV": 0.71}, "ground_state": {"method": "r²SCAN+rVV10", "program": "dft", "energy_above_hull_meV_per_atom": 66, "magnetic_order": "none"}, "run_times": {"this_property": ["r²SCAN+rVV10 single point with band energies (8 atoms, 48 k-points, bands at 48 k-points): 15 s on 4 vCPUs (AMD EPYC).", "r²SCAN+rVV10 single point with band energies, 5 runs (8 atoms, 48 k-points): from 11 s (bands at 320 k-points) to 20 s (bands at 260 k-points) on 16 vCPUs (AMD EPYC), summing to 70 s.", "BoltzTraP2, band interpolation and Boltzmann transport (8 atoms, 3 bands, 683 irreducible k-points): 23 s on 4 vCPUs (Intel Xeon).", "Together these used 21 vCPU-minutes."]}}